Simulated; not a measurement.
{"title": "Al dissolved in Ag", "series": ["Al in elemental metals, on the host's site", "Guests in Ag, on the host's site"], "method": "Plane-wave PAW DFT in our DFT code, in a neutral periodic cell of the ideal crystal, of fixed size, at 0 K, with no zero-point energy or spin–orbit coupling. The learned potential PET-MAD-S 1.6 proposed starting structures, and gives none of the values. r²SCAN relaxed them with quicker settings: a 2×2×2 k-mesh, a smearing of 0.2 eV, coarser grids, larger cores for a host's late metals, and plane waves that fade out around 390 eV. r²SCAN's energies are single points at those structures, on a 6×6×6 mesh (interpolated from a coarser one) with that cutoff at 450 eV and a search for lower electronic and magnetic states, and are extrapolated from a smearing of 0.1 eV to none. PBEsol, RPBE and optB86b-vdW gave single points on the coarse mesh, with spin only where r²SCAN has moments and with those structures stretched to each one's own lattice, and take r²SCAN's correction for the mesh.", "definitions": "A solution energy is that of putting one guest atom in the crystal, and is positive where that costs energy. The guest comes from face-centred cubic Al. A removed host atom joins the host. A relaxation volume is by how much the defect would swell a free crystal, from the cell's pressure. The strain energy is roughly what that swelling would take off the solution energy, and hasn't been taken off. A route's highest saddle includes the making of any vacancy, and so is its activation energy in equilibrium, along its easiest direction. Routes and sites that aren't listed aren't compared, and may be lower.", "known_errors": "These solution energies haven't been checked against measurements. In metals, solutes' activation energies by vacancies were on average 6% off the measured ones, and their differences 74%. That misses our mark for the differences. In tests, a final mesh 1.6 times as dense moved 9 solution energies by 0.03 eV on average (0.9% of their size, and 0.06 eV at most). Cells of twice the size moved 15 solution energies by 0.05 eV on average (1.4% of their size, and 0.19 eV at most). VASP in our DFT code's place moved 9 solution energies by 0.01 eV on average (0.3% of their size, and 0.03 eV at most).", "host": {"name": "Ag", "structure": "face-centred cubic", "space_group": "Fm-3m (225)", "r²SCAN lattice constants, Å": [4.105, 4.105, 4.105], "r²SCAN bulk modulus, GPa": 104, "supercell": "108 sites, at least 12.31 Å from their images"}, "sites": {"on the Ag site": {"solution energy, eV": {"r²SCAN": -0.13, "PBEsol": -0.64, "RPBE": -0.05, "optB86b-vdW": -0.34}, "agreement": "r²SCAN, PBEsol, RPBE and optB86b-vdW put it from -0.64 to -0.05 eV, a spread of 454% of r²SCAN's value.", "in r²SCAN": {"guest's nearest atoms' distances, Å": {"Ag": [2.87, 2.87, 2.87, 2.87, 2.87, 2.87, 2.87, 2.87, 2.87, 2.87, 2.87, 2.87]}, "guest's Bader charge, e": 0.99, "guest's Bader volume, Å³": 12.3, "guest's moment, μB": 0.0, "relaxation volume, Å³": -2.5, "those distances in the perfect crystal, Å": {"Ag": [2.9, 2.9, 2.9, 2.9, 2.9, 2.9, 2.9, 2.9, 2.9, 2.9, 2.9, 2.9]}, "guest's distance from the site, Å": 0.0, "largest move of a host atom, Å": 0.03, "strain energy of the fixed cell, eV": 0.0, "atoms around the guest (x y z from it, Å)": "Ag 0.00 2.03 -2.03; Ag 0.00 2.03 2.03; Ag 0.00 -2.03 -2.03; Ag -2.03 0.00 2.03; Ag 2.03 -2.03 0.00; Ag -2.03 0.00 -2.03; Ag -2.03 -2.03 0.00; Ag 0.00 -2.03 2.03; Ag 2.03 2.03 0.00; Ag 2.03 0.00 -2.03; Ag 2.03 0.00 2.03; Ag -2.03 2.03 0.00"}}}, "compared": {"each route's highest saddle over the guest on its lowest site, eV": {"by vacancies": {"r²SCAN": 1.31, "PBEsol": 1.62, "RPBE": 1.04, "optB86b-vdW": 1.45}}}, "run_times": ["r²SCAN relaxation of the perfect supercell, in our DFT code (108 atoms): 87 s on 16 vCPUs (AMD EPYC).", "r²SCAN single points at the full cutoff, on the fine mesh with a search for lower electronic states, and on the coarse mesh, in our DFT code, 2 runs (108 atoms): 38 to 44 s each on one H100.", "single points in PBEsol, RPBE, optB86b-vdW, in our DFT code, 2 runs (108 atoms): 12 s each on one H100.", "relaxations of a reference crystal or molecule in each functional, in our DFT code, 4 runs (1 atoms): 5 to 16 s each on 8 vCPUs (AMD EPYC, Intel Xeon).", "a search for single sites' forms with the learned potential PET-MAD-S 1.6, which only proposes structures (108 atoms): 63 s on 4 vCPUs (Intel Xeon).", "r²SCAN relaxations of one site, in our DFT code (108 atoms): 76 s on 8 vCPUs (AMD EPYC)."]}